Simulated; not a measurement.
{"material": "amorphous La₀.₉Be₀.₁O₁.₄₅ on 4H-SiC", "family": "amorphous insulators on GaN and silicon carbide", "design": {"channel": "4H-SiC", "host": "La", "guest": "Be", "share": 0.1, "nitrogen": 0}, "what": "one periodic stack of amorphous La₀.₉Be₀.₁O₁.₄₅ and 4H-SiC(0001), with two interfaces", "formula": "Be4La32C120H24O64Si120", "method": "Quenched from the melt with the learned potential PET-MAD, and partly relaxed in r²SCAN with the channel's inner planes held. The barriers use this stack's line-up, HSE06 edges for the channel, and dielectric-dependent PBE0 edges for the vibrating glass. The channel is two mirrored halves, whose backs are capped with hydrogen and face each other across a gap.", "check_against_measurements": {"summary": "Barriers for holes were compared with 18 photoemission values from three groups, mostly of simple oxides on GaN. A change of insulator within one group's values was 0.63 eV off, against 1.03 eV for predicting no change, but among the metal oxides alone it was hardly better than predicting no change. Barriers for electrons failed the same check (1.6 eV off, no better than no change), and oxynitrides, the interface's own dipole and the other properties are unchecked.", "properties": {"barrier for holes": {"bar": "missed, with an error in a change of 0.63 eV, where 0.5 was allowed and predicting no change gives 1.03", "least_change_taken_as_resolved": "0.65 eV"}}, "failed": {"barrier for electrons": "an error in a change of 1.63 eV, against a bar of 0.50 and 1.60 for predicting no change"}}, "known_limit": "Against 12 measured cases on GaN and SiC, ten of this method's conduction edges were within about 0.8 eV, as often high as low. MgO's was about 3 eV too low, and that of an oxide of Al and Ti 1.5 eV too high. So a change in the barrier for electrons between insulators was no better than predicting none.", "caveats": ["By our own rule, a cell is partly crystallised if its cations' strongest Bragg peak is over half a perfect crystal's. Glassy ones have 0.15 to 0.4 of it, and some lie between.", "The hybrid's gaps of these glasses can miss those of real films by about 2 eV either way. Silica's is 9.9 eV against a measured 8.9 (Afanas'ev and Stesmans, 2000), and MgO's barriers on GaN are 2.3 eV for holes and 0.1 for electrons, against a measured 1.2 and 2.8 (Supardan and colleagues, 2019)."], "quench_ps": 13.8, "partly_crystallised": false, "strongest_bragg_peak_of_the_cations": 0.33, "barriers_ev": {"electrons": -0.249, "holes": 2.378}, "r2scan_gap_at_one_k_point_ev": 1.616, "largest_force_left_ev_angstrom": 0.052, "structure_from_learned_potential": {"lattice_angstrom": [[9.228, 5.328, 0.0], [-9.228, 5.328, 0.0], [0.0, 0.0, 46.438]], "sites_fractional": [["Si", 0.0034, 0.5047, 0.5905], ["Si", 0.1633, 0.8332, 0.5894], ["Si", 0.9967, 0.9985, 0.5891], ["Si", 0.1706, 0.3387, 0.5913], ["Si", 0.3342, 0.6676, 0.5902], ["Si", 0.334, 0.1702, 0.5898], ["Si", 0.5033, 0.5017, 0.589], ["Si", 0.666, 0.8296, 0.5878], ["Si", 0.4997, 0.9994, 0.5922], ["Si", 0.6689, 0.3341, 0.5912], ["Si", 0.8323, 0.6657, 0.5879], ["Si", 0.834, 0.1684, 0.5925], ["C", 0.1688, 0.6689, 0.5763], ["C", 0.334, 0.0012, 0.5776], ["C", 0.1657, 0.1682, 0.5771], ["C", 0.3357, 0.5017, 0.5767], ["C", 0.5001, 0.8349, 0.577], ["C", 0.5025, 0.3344, 0.5767], ["C", 0.6669, 0.6654, 0.5745], ["C", 0.8317, 0.0017, 0.5767], ["C", 0.6666, 0.166, 0.5781], ["C", 0.8343, 0.4993, 0.5766], ["C", 0.9985, 0.8335, 0.5756], ["C", 0.0011, 0.3346, 0.5781], ["Si", 0.167, 0.6668, 0.5359], ["Si", 0.3339, 0.0003, 0.5363], ["Si", 0.1665, 0.1672, 0.5361], ["Si", 0.3334, 0.5002, 0.536], ["Si", 0.4997, 0.8339, 0.536], ["Si", 0.5007, 0.3335, 0.536], ["Si", 0.6665, 0.6662, 0.5348], ["Si", 0.833, 0.0009, 0.5359], ["Si", 0.6666, 0.1663, 0.5367], ["Si", 0.8333, 0.4993, 0.5359], ["Si", 0.9998, 0.8334, 0.5354], ["Si", 0.9999, 0.3332, 0.5367], ["C", 0.1667, 0.5, 0.5225], ["C", 0.3333, 0.8333, 0.5225], ["C", 0.1667, 1.0, 0.5225], ["C", 0.3333, 0.3333, 0.5225], ["C", 0.5, 0.6667, 0.5225], ["C", 0.5, 0.1667, 0.5225], ["C", 0.6667, 0.5, 0.5225], ["C", 0.8333, 0.8333, 0.5225], ["C", 0.6667, 1.0, 0.5225], ["C", 0.8333, 0.3333, 0.5225], ["C", 0.0, 0.6667, 0.5225], ["C", 0.0, 0.1667, 0.5225], ["Si", 0.1667, 0.5, 0.4817], ["Si", 0.3333, 0.8333, 0.4817], ["Si", 0.1667, 1.0, 0.4817], ["Si", 0.3333, 0.3333, 0.4817], ["Si", 0.5, 0.6667, 0.4817], ["Si", 0.5, 0.1667, 0.4817], ["Si", 0.6667, 0.5, 0.4817], ["Si", 0.8333, 0.8333, 0.4817], ["Si", 0.6667, 1.0, 0.4817], ["Si", 0.8333, 0.3333, 0.4817], ["Si", 0.0, 0.6667, 0.4817], ["Si", 0.0, 0.1667, 0.4817], ["C", 0.1667, 0.6667, 0.4681], ["C", 0.3333, 0.0, 0.4681], ["C", 0.1667, 0.1667, 0.4681], ["C", 0.3333, 0.5, 0.4681], ["C", 0.5, 0.8333, 0.4681], ["C", 0.5, 0.3333, 0.4681], ["C", 0.6667, 0.6667, 0.4681], ["C", 0.8333, 0.0, 0.4681], ["C", 0.6667, 0.1667, 0.4681], ["C", 0.8333, 0.5, 0.4681], ["C", 0.0, 0.8333, 0.4681], ["C", 0.0, 0.3333, 0.4681], ["Si", 0.1667, 0.6667, 0.4275], ["Si", 0.3333, 0.0, 0.4275], ["Si", 0.1667, 0.1667, 0.4275], ["Si", 0.3333, 0.5, 0.4275], ["Si", 0.5, 0.8333, 0.4275], ["Si", 0.5, 0.3333, 0.4275], ["Si", 0.6667, 0.6667, 0.4275], ["Si", 0.8333, 0.0, 0.4275], ["Si", 0.6667, 0.1667, 0.4275], ["Si", 0.8333, 0.5, 0.4275], ["Si", 0.0, 0.8333, 0.4275], ["Si", 0.0, 0.3333, 0.4275], ["C", 1.0, 0.5, 0.414], ["C", 0.1667, 0.8333, 0.414], ["C", 0.0, 0.0, 0.414], ["C", 0.1667, 0.3333, 0.414], ["C", 0.3333, 0.6667, 0.414], ["C", 0.3333, 0.1667, 0.414], ["C", 0.5, 0.5, 0.414], ["C", 0.6667, 0.8333, 0.414], ["C", 0.5, 1.0, 0.414], ["C", 0.6667, 0.3333, 0.414], ["C", 0.8333, 0.6667, 0.414], ["C", 0.8333, 0.1667, 0.414], ["Si", 1.0, 0.5, 0.3732], ["Si", 0.1667, 0.8333, 0.3732], ["Si", 0.0, 0.0, 0.3732], ["Si", 0.1667, 0.3333, 0.3732], ["Si", 0.3333, 0.6667, 0.3732], ["Si", 0.3333, 0.1667, 0.3732], ["Si", 0.5, 0.5, 0.3732], ["Si", 0.6667, 0.8333, 0.3732], ["Si", 0.5, 1.0, 0.3732], ["Si", 0.6667, 0.3333, 0.3732], ["Si", 0.8333, 0.6667, 0.3732], ["Si", 0.8333, 0.1667, 0.3732], ["C", 0.1667, 0.6667, 0.3597], ["C", 0.3333, 0.0, 0.3597], ["C", 0.1667, 0.1667, 0.3597], ["C", 0.3333, 0.5, 0.3597], ["C", 0.5, 0.8333, 0.3597], ["C", 0.5, 0.3333, 0.3597], ["C", 0.6667, 0.6667, 0.3597], ["C", 0.8333, 0.0, 0.3597], ["C", 0.6667, 0.1667, 0.3597], ["C", 0.8333, 0.5, 0.3597], ["C", 0.0, 0.8333, 0.3597], ["C", 0.0, 0.3333, 0.3597], ["H", 0.1667, 0.6667, 0.3366], ["H", 0.3333, 0.0, 0.3366], ["H", 0.1667, 0.1667, 0.3366], ["H", 0.3333, 0.5, 0.3366], ["H", 0.5, 0.8333, 0.3366], ["H", 0.5, 0.3333, 0.3366], ["H", 0.6667, 0.6667, 0.3366], ["H", 0.8333, 0.0, 0.3366], ["H", 0.6667, 0.1667, 0.3366], ["H", 0.8333, 0.5, 0.3366], ["H", 0.0, 0.8333, 0.3366], ["H", 0.0, 0.3333, 0.3366], ["Si", 0.0037, 0.5002, 0.9974], ["Si", 0.1647, 0.836, 0.9986], ["Si", 0.0007, 0.0045, 0.0001], ["Si", 0.1725, 0.3348, 0.0022], ["Si", 0.3375, 0.6647, 0.9991], ["Si", 0.3308, 0.1663, 0.0025], ["Si", 0.4993, 0.4959, 0.0009], ["Si", 0.6674, 0.8308, 0.9984], ["Si", 0.4977, 0.9985, 0.9981], ["Si", 0.6613, 0.328, 0.9985], ["Si", 0.8361, 0.6679, 0.9993], ["Si", 0.8338, 0.1674, 1.0], ["C", 0.1685, 0.6681, 0.0116], ["C", 0.3329, 0.999, 0.0129], ["C", 0.1658, 0.1664, 0.0152], ["C", 0.3366, 0.5015, 0.0147], ["C", 0.5017, 0.834, 0.0122], ["C", 0.5003, 0.3313, 0.0144], ["C", 0.6672, 0.665, 0.0126], ["C", 0.8314, 0.9991, 0.0131], ["C", 0.6647, 0.1645, 0.0126], ["C", 0.8335, 0.4973, 0.0115], ["C", 1.0, 0.8353, 0.0133], ["C", 0.0025, 0.3346, 0.0127], ["Si", 0.1667, 0.6668, 0.0533], ["Si", 0.3333, 0.9993, 0.054], ["Si", 0.1661, 0.1663, 0.0551], ["Si", 0.3341, 0.5007, 0.0548], ["Si", 0.5005, 0.8338, 0.0536], ["Si", 0.5006, 0.3332, 0.0546], ["Si", 0.6669, 0.6667, 0.0539], ["Si", 0.8326, 0.9995, 0.054], ["Si", 0.6659, 0.166, 0.0537], ["Si", 0.8335, 0.4993, 0.0533], ["Si", 0.0001, 0.8336, 0.054], ["Si", 0.0003, 0.334, 0.054], ["C", 0.1667, 0.5, 0.0677], ["C", 0.3333, 0.8333, 0.0677], ["C", 0.1667, 1.0, 0.0677], ["C", 0.3333, 0.3333, 0.0677], ["C", 0.5, 0.6667, 0.0677], ["C", 0.5, 0.1667, 0.0677], ["C", 0.6667, 0.5, 0.0677], ["C", 0.8333, 0.8333, 0.0677], ["C", 0.6667, 1.0, 0.0677], ["C", 0.8333, 0.3333, 0.0677], ["C", 0.0, 0.6667, 0.0677], ["C", 0.0, 0.1667, 0.0677], ["Si", 0.1667, 0.5, 0.1084], ["Si", 0.3333, 0.8333, 0.1084], ["Si", 0.1667, 1.0, 0.1084], ["Si", 0.3333, 0.3333, 0.1084], ["Si", 0.5, 0.6667, 0.1084], ["Si", 0.5, 0.1667, 0.1084], ["Si", 0.6667, 0.5, 0.1084], ["Si", 0.8333, 0.8333, 0.1084], ["Si", 0.6667, 1.0, 0.1084], ["Si", 0.8333, 0.3333, 0.1084], ["Si", 0.0, 0.6667, 0.1084], ["Si", 0.0, 0.1667, 0.1084], ["C", 0.1667, 0.6667, 0.122], ["C", 0.3333, 0.0, 0.122], ["C", 0.1667, 0.1667, 0.122], ["C", 0.3333, 0.5, 0.122], ["C", 0.5, 0.8333, 0.122], ["C", 0.5, 0.3333, 0.122], ["C", 0.6667, 0.6667, 0.122], ["C", 0.8333, 0.0, 0.122], ["C", 0.6667, 0.1667, 0.122], ["C", 0.8333, 0.5, 0.122], ["C", 0.0, 0.8333, 0.122], ["C", 0.0, 0.3333, 0.122], ["Si", 0.1667, 0.6667, 0.1627], ["Si", 0.3333, 0.0, 0.1627], ["Si", 0.1667, 0.1667, 0.1627], ["Si", 0.3333, 0.5, 0.1627], ["Si", 0.5, 0.8333, 0.1627], ["Si", 0.5, 0.3333, 0.1627], ["Si", 0.6667, 0.6667, 0.1627], ["Si", 0.8333, 0.0, 0.1627], ["Si", 0.6667, 0.1667, 0.1627], ["Si", 0.8333, 0.5, 0.1627], ["Si", 0.0, 0.8333, 0.1627], ["Si", 0.0, 0.3333, 0.1627], ["C", 1.0, 0.5, 0.1761], ["C", 0.1667, 0.8333, 0.1761], ["C", 0.0, 0.0, 0.1761], ["C", 0.1667, 0.3333, 0.1761], ["C", 0.3333, 0.6667, 0.1761], ["C", 0.3333, 0.1667, 0.1761], ["C", 0.5, 0.5, 0.1761], ["C", 0.6667, 0.8333, 0.1761], ["C", 0.5, 1.0, 0.1761], ["C", 0.6667, 0.3333, 0.1761], ["C", 0.8333, 0.6667, 0.1761], ["C", 0.8333, 0.1667, 0.1761], ["Si", 1.0, 0.5, 0.2169], ["Si", 0.1667, 0.8333, 0.2169], ["Si", 0.0, 0.0, 0.2169], ["Si", 0.1667, 0.3333, 0.2169], ["Si", 0.3333, 0.6667, 0.2169], ["Si", 0.3333, 0.1667, 0.2169], ["Si", 0.5, 0.5, 0.2169], ["Si", 0.6667, 0.8333, 0.2169], ["Si", 0.5, 1.0, 0.2169], ["Si", 0.6667, 0.3333, 0.2169], ["Si", 0.8333, 0.6667, 0.2169], ["Si", 0.8333, 0.1667, 0.2169], ["C", 0.1667, 0.6667, 0.2305], ["C", 0.3333, 0.0, 0.2305], ["C", 0.1667, 0.1667, 0.2305], ["C", 0.3333, 0.5, 0.2305], ["C", 0.5, 0.8333, 0.2305], ["C", 0.5, 0.3333, 0.2305], ["C", 0.6667, 0.6667, 0.2305], ["C", 0.8333, 0.0, 0.2305], ["C", 0.6667, 0.1667, 0.2305], ["C", 0.8333, 0.5, 0.2305], ["C", 0.0, 0.8333, 0.2305], ["C", 0.0, 0.3333, 0.2305], ["H", 0.1667, 0.6667, 0.2535], ["H", 0.3333, 0.0, 0.2535], ["H", 0.1667, 0.1667, 0.2535], ["H", 0.3333, 0.5, 0.2535], ["H", 0.5, 0.8333, 0.2535], ["H", 0.5, 0.3333, 0.2535], ["H", 0.6667, 0.6667, 0.2535], ["H", 0.8333, 0.0, 0.2535], ["H", 0.6667, 0.1667, 0.2535], ["H", 0.8333, 0.5, 0.2535], ["H", 0.0, 0.8333, 0.2535], ["H", 0.0, 0.3333, 0.2535], ["O", 0.2773, 0.3165, 0.8119], ["O", 0.9003, 0.0378, 0.9067], ["La", 0.1855, 0.0609, 0.7956], ["O", 0.0711, 0.8074, 0.7886], ["La", 0.4212, 0.1412, 0.929], ["O", 0.2419, 0.7037, 0.8435], ["O", 0.8455, 0.6749, 0.9641], ["O", 0.7261, 0.8113, 0.8431], ["O", 0.4957, 0.994, 0.6284], ["O", 0.3393, 0.9918, 0.8198], ["O", 0.4905, 0.9989, 0.9619], ["O", 0.6914, 0.0444, 0.7252], ["O", 0.4533, 0.515, 0.7252], ["O", 0.0452, 0.2995, 0.8453], ["La", 0.0317, 0.4879, 0.87], ["O", 0.0079, 0.517, 0.6254], ["O", 0.4842, 0.8163, 0.9057], ["O", 0.7951, 0.2885, 0.7901], ["La", 0.2732, 0.7894, 0.6602], ["O", 0.8164, 0.6639, 0.6232], ["Be", 0.2944, 0.3832, 0.7251], ["O", 0.3382, 0.1856, 0.6249], ["O", 0.6676, 0.8247, 0.9626], ["La", 0.0705, 0.599, 0.729], ["O", 0.9865, 0.9912, 0.6242], ["La", 0.5152, 0.7919, 0.7314], ["La", 0.3964, 0.5538, 0.6622], ["O", 0.9313, 0.0042, 0.6834], ["O", 0.2459, 0.0018, 0.674], ["O", 0.0943, 0.0339, 0.8431], ["La", 0.2358, 0.7265, 0.931], ["La", 0.7062, 0.5832, 0.7131], ["O", 0.5184, 0.3194, 0.8549], ["O", 0.3485, 0.6571, 0.9641], ["La", 0.0541, 0.314, 0.7947], ["O", 0.2427, 0.9694, 0.9023], ["Be", 0.3311, 0.3251, 0.9548], ["O", 0.3366, 0.6693, 0.6255], ["O", 0.0039, 0.0203, 0.9652], ["O", 0.6437, 0.3319, 0.6946], ["La", 0.6815, 0.9966, 0.9325], ["La", 0.6904, 0.5814, 0.8591], ["O", 0.5241, 0.5193, 0.6244], ["La", 0.881, 0.0559, 0.8582], ["La", 0.9227, 0.08, 0.73], ["O", 0.8231, 0.5052, 0.745], ["La", 0.8893, 0.5592, 0.7954], ["O", 0.6511, 0.0351, 0.846], ["O", 0.1978, 0.3378, 0.9671], ["O", 0.9536, 0.0608, 0.7818], ["O", 0.9182, 0.605, 0.8447], ["La", 0.4525, 0.4389, 0.7794], ["O", 0.8314, 0.1664, 0.6283], ["Be", 0.674, 0.6593, 0.6352], ["O", 0.8583, 0.3223, 0.9032], ["La", 0.6768, 0.2491, 0.7442], ["O", 0.664, 0.8042, 0.6228], ["La", 0.1474, 0.1633, 0.6564], ["La", 0.4852, 0.1734, 0.6592], ["O", 0.4583, 0.5563, 0.8688], ["O", 0.4837, 0.7994, 0.6798], ["O", 0.3434, 0.3177, 0.9195], ["O", 0.0111, 0.499, 0.9615], ["O", 0.196, 0.505, 0.9055], ["O", 0.3231, 0.1795, 0.9672], ["O", 0.0996, 0.5406, 0.7781], ["La", 0.7124, 0.958, 0.6598], ["O", 0.1474, 0.8279, 0.6243], ["O", 0.96, 0.3258, 0.7083], ["O", 0.2079, 0.3073, 0.7519], ["O", 0.1771, 0.5546, 0.685], ["O", 0.2984, 0.7857, 0.7403], ["La", 0.9732, 0.8649, 0.9308], ["O", 0.4809, 0.4702, 0.9658], ["La", 0.5777, 0.1831, 0.8241], ["La", 0.7472, 0.8236, 0.7921], ["O", 0.161, 0.8467, 0.9632], ["O", 0.502, 0.7449, 0.7838], ["O", 0.7171, 0.6307, 0.9079], ["O", 0.7528, 0.8075, 0.7389], ["La", 0.2869, 0.7751, 0.7925], ["O", 0.6715, 0.3307, 0.6268], ["O", 0.6426, 0.3145, 0.963], ["O", 0.9415, 0.628, 0.6884], ["O", 0.4893, 0.2405, 0.7748], ["La", 0.4859, 0.7846, 0.8569], ["O", 0.6848, 0.6853, 0.6692], ["O", 0.0254, 0.6729, 0.9032], ["O", 0.8356, 0.1723, 0.9646], ["Be", 0.1133, 0.3984, 0.696], ["La", 0.8137, 0.4862, 0.932], ["La", 0.2968, 0.3133, 0.8635], ["O", 0.1882, 0.3518, 0.6266], ["La", 0.1385, 0.85, 0.8592], ["O", 0.2191, 0.3377, 0.6945], ["La", 0.9684, 0.8144, 0.6598], ["La", 0.035, 0.2915, 0.9315], ["O", 0.6805, 0.5818, 0.8007], ["La", 0.8712, 0.4027, 0.6622], ["La", 0.4855, 0.5959, 0.9248]]}, "structure_after_r2scan": {"lattice_angstrom": [[9.228, 5.328, 0.0], [-9.228, 5.328, 0.0], [0.0, 0.0, 46.438]], "sites_fractional": [["Si", 0.0027, 0.5049, 0.5906], ["Si", 0.1624, 0.8333, 0.5895], ["Si", 0.9955, 0.9981, 0.5892], ["Si", 0.1697, 0.3383, 0.5916], ["Si", 0.3331, 0.6675, 0.59], ["Si", 0.3335, 0.1697, 0.5897], ["Si", 0.5017, 0.5006, 0.589], ["Si", 0.6649, 0.8286, 0.5878], ["Si", 0.4991, 0.9989, 0.592], ["Si", 0.6682, 0.334, 0.5912], ["Si", 0.8311, 0.6647, 0.5879], ["Si", 0.833, 0.1687, 0.5926], ["C", 0.1679, 0.669, 0.5764], ["C", 0.3333, 0.0009, 0.5776], ["C", 0.165, 0.1679, 0.5773], ["C", 0.3345, 0.5014, 0.5768], ["C", 0.4996, 0.8343, 0.5769], ["C", 0.5017, 0.3339, 0.5767], ["C", 0.6659, 0.6648, 0.5745], ["C", 0.8306, 0.0014, 0.577], ["C", 0.6659, 0.166, 0.5781], ["C", 0.8336, 0.499, 0.5766], ["C", 0.9974, 0.8331, 0.5757], ["C", 0.0005, 0.3347, 0.5783], ["Si", 0.1668, 0.6668, 0.5359], ["Si", 0.3338, 0.0002, 0.5364], ["Si", 0.1663, 0.1671, 0.5362], ["Si", 0.3332, 0.5, 0.536], ["Si", 0.4997, 0.8339, 0.536], ["Si", 0.5007, 0.3334, 0.536], ["Si", 0.6663, 0.666, 0.5348], ["Si", 0.8328, 0.0008, 0.536], ["Si", 0.6665, 0.1663, 0.5367], ["Si", 0.8332, 0.4992, 0.536], ["Si", 0.9995, 0.8332, 0.5355], ["Si", 0.9999, 0.3332, 0.5368], ["C", 0.1667, 0.5, 0.5225], ["C", 0.3333, 0.8333, 0.5225], ["C", 0.1667, 1.0, 0.5225], ["C", 0.3333, 0.3333, 0.5225], ["C", 0.5, 0.6667, 0.5225], ["C", 0.5, 0.1667, 0.5225], ["C", 0.6667, 0.5, 0.5225], ["C", 0.8333, 0.8333, 0.5225], ["C", 0.6667, 1.0, 0.5225], ["C", 0.8333, 0.3333, 0.5225], ["C", 0.0, 0.6667, 0.5225], ["C", 0.0, 0.1667, 0.5225], ["Si", 0.1667, 0.5, 0.4817], ["Si", 0.3333, 0.8333, 0.4817], ["Si", 0.1667, 1.0, 0.4817], ["Si", 0.3333, 0.3333, 0.4817], ["Si", 0.5, 0.6667, 0.4817], ["Si", 0.5, 0.1667, 0.4817], ["Si", 0.6667, 0.5, 0.4817], ["Si", 0.8333, 0.8333, 0.4817], ["Si", 0.6667, 1.0, 0.4817], ["Si", 0.8333, 0.3333, 0.4817], ["Si", 0.0, 0.6667, 0.4817], ["Si", 0.0, 0.1667, 0.4817], ["C", 0.1667, 0.6667, 0.4681], ["C", 0.3333, 0.0, 0.4681], ["C", 0.1667, 0.1667, 0.4681], ["C", 0.3333, 0.5, 0.4681], ["C", 0.5, 0.8333, 0.4681], ["C", 0.5, 0.3333, 0.4681], ["C", 0.6667, 0.6667, 0.4681], ["C", 0.8333, 0.0, 0.4681], ["C", 0.6667, 0.1667, 0.4681], ["C", 0.8333, 0.5, 0.4681], ["C", 0.0, 0.8333, 0.4681], ["C", 0.0, 0.3333, 0.4681], ["Si", 0.1667, 0.6667, 0.4275], ["Si", 0.3333, 0.0, 0.4275], ["Si", 0.1667, 0.1667, 0.4275], ["Si", 0.3333, 0.5, 0.4275], ["Si", 0.5, 0.8333, 0.4275], ["Si", 0.5, 0.3333, 0.4275], ["Si", 0.6667, 0.6667, 0.4275], ["Si", 0.8333, 0.0, 0.4275], ["Si", 0.6667, 0.1667, 0.4275], ["Si", 0.8333, 0.5, 0.4275], ["Si", 0.0, 0.8333, 0.4275], ["Si", 0.0, 0.3333, 0.4275], ["C", 1.0, 0.5, 0.414], ["C", 0.1667, 0.8333, 0.414], ["C", 0.0, 0.0, 0.414], ["C", 0.1667, 0.3333, 0.414], ["C", 0.3333, 0.6667, 0.414], ["C", 0.3333, 0.1667, 0.414], ["C", 0.5, 0.5, 0.414], ["C", 0.6667, 0.8333, 0.414], ["C", 0.5, 1.0, 0.414], ["C", 0.6667, 0.3333, 0.414], ["C", 0.8333, 0.6667, 0.414], ["C", 0.8333, 0.1667, 0.414], ["Si", 1.0, 0.5, 0.3732], ["Si", 0.1667, 0.8333, 0.3732], ["Si", 0.0, 0.0, 0.3732], ["Si", 0.1667, 0.3333, 0.3732], ["Si", 0.3333, 0.6667, 0.3732], ["Si", 0.3333, 0.1667, 0.3732], ["Si", 0.5, 0.5, 0.3732], ["Si", 0.6667, 0.8333, 0.3732], ["Si", 0.5, 1.0, 0.3732], ["Si", 0.6667, 0.3333, 0.3732], ["Si", 0.8333, 0.6667, 0.3732], ["Si", 0.8333, 0.1667, 0.3732], ["C", 0.1667, 0.6667, 0.3597], ["C", 0.3333, 0.0, 0.3597], ["C", 0.1667, 0.1667, 0.3597], ["C", 0.3333, 0.5, 0.3597], ["C", 0.5, 0.8333, 0.3597], ["C", 0.5, 0.3333, 0.3597], ["C", 0.6667, 0.6667, 0.3597], ["C", 0.8333, 0.0, 0.3597], ["C", 0.6667, 0.1667, 0.3597], ["C", 0.8333, 0.5, 0.3597], ["C", 0.0, 0.8333, 0.3597], ["C", 0.0, 0.3333, 0.3597], ["H", 0.1667, 0.6667, 0.3366], ["H", 0.3333, 0.0, 0.3366], ["H", 0.1667, 0.1667, 0.3366], ["H", 0.3333, 0.5, 0.3366], ["H", 0.5, 0.8333, 0.3366], ["H", 0.5, 0.3333, 0.3366], ["H", 0.6667, 0.6667, 0.3366], ["H", 0.8333, 0.0, 0.3366], ["H", 0.6667, 0.1667, 0.3366], ["H", 0.8333, 0.5, 0.3366], ["H", 0.0, 0.8333, 0.3366], ["H", 0.0, 0.3333, 0.3366], ["Si", 0.0031, 0.4996, 0.9981], ["Si", 0.1629, 0.835, 0.9989], ["Si", 0.0002, 0.0035, 0.0006], ["Si", 0.1716, 0.334, 0.0026], ["Si", 0.3366, 0.6646, 0.9993], ["Si", 0.3307, 0.1658, 0.0024], ["Si", 0.4978, 0.4949, 0.001], ["Si", 0.6673, 0.8312, 0.9986], ["Si", 0.4967, 0.9982, 0.9985], ["Si", 0.6611, 0.3275, 0.999], ["Si", 0.8341, 0.6664, 0.0002], ["Si", 0.8337, 0.1668, 0.0004], ["C", 0.1679, 0.6678, 0.0119], ["C", 0.332, 0.9985, 0.013], ["C", 0.1658, 0.1657, 0.0153], ["C", 0.3356, 0.5013, 0.0148], ["C", 0.5013, 0.8338, 0.0123], ["C", 0.4998, 0.331, 0.0145], ["C", 0.6656, 0.6645, 0.0127], ["C", 0.8313, 0.9988, 0.0134], ["C", 0.6645, 0.164, 0.0128], ["C", 0.8328, 0.4966, 0.0119], ["C", 0.9987, 0.8343, 0.0136], ["C", 0.0019, 0.3339, 0.0131], ["Si", 0.1667, 0.6668, 0.0533], ["Si", 0.3331, 0.9993, 0.054], ["Si", 0.1662, 0.1661, 0.0551], ["Si", 0.334, 0.5007, 0.0547], ["Si", 0.5005, 0.8338, 0.0535], ["Si", 0.5004, 0.3331, 0.0546], ["Si", 0.6663, 0.6665, 0.0539], ["Si", 0.8324, 0.9993, 0.054], ["Si", 0.6658, 0.1658, 0.0538], ["Si", 0.8333, 0.499, 0.0534], ["Si", 0.9999, 0.8335, 0.0541], ["Si", 0.0003, 0.3337, 0.0541], ["C", 0.1667, 0.5, 0.0677], ["C", 0.3333, 0.8333, 0.0677], ["C", 0.1667, 1.0, 0.0677], ["C", 0.3333, 0.3333, 0.0677], ["C", 0.5, 0.6667, 0.0677], ["C", 0.5, 0.1667, 0.0677], ["C", 0.6667, 0.5, 0.0677], ["C", 0.8333, 0.8333, 0.0677], ["C", 0.6667, 1.0, 0.0677], ["C", 0.8333, 0.3333, 0.0677], ["C", 0.0, 0.6667, 0.0677], ["C", 0.0, 0.1667, 0.0677], ["Si", 0.1667, 0.5, 0.1084], ["Si", 0.3333, 0.8333, 0.1084], ["Si", 0.1667, 1.0, 0.1084], ["Si", 0.3333, 0.3333, 0.1084], ["Si", 0.5, 0.6667, 0.1084], ["Si", 0.5, 0.1667, 0.1084], ["Si", 0.6667, 0.5, 0.1084], ["Si", 0.8333, 0.8333, 0.1084], ["Si", 0.6667, 1.0, 0.1084], ["Si", 0.8333, 0.3333, 0.1084], ["Si", 0.0, 0.6667, 0.1084], ["Si", 0.0, 0.1667, 0.1084], ["C", 0.1667, 0.6667, 0.122], ["C", 0.3333, 0.0, 0.122], ["C", 0.1667, 0.1667, 0.122], ["C", 0.3333, 0.5, 0.122], ["C", 0.5, 0.8333, 0.122], ["C", 0.5, 0.3333, 0.122], ["C", 0.6667, 0.6667, 0.122], ["C", 0.8333, 0.0, 0.122], ["C", 0.6667, 0.1667, 0.122], ["C", 0.8333, 0.5, 0.122], ["C", 0.0, 0.8333, 0.122], ["C", 0.0, 0.3333, 0.122], ["Si", 0.1667, 0.6667, 0.1627], ["Si", 0.3333, 0.0, 0.1627], ["Si", 0.1667, 0.1667, 0.1627], ["Si", 0.3333, 0.5, 0.1627], ["Si", 0.5, 0.8333, 0.1627], ["Si", 0.5, 0.3333, 0.1627], ["Si", 0.6667, 0.6667, 0.1627], ["Si", 0.8333, 0.0, 0.1627], ["Si", 0.6667, 0.1667, 0.1627], ["Si", 0.8333, 0.5, 0.1627], ["Si", 0.0, 0.8333, 0.1627], ["Si", 0.0, 0.3333, 0.1627], ["C", 1.0, 0.5, 0.1761], ["C", 0.1667, 0.8333, 0.1761], ["C", 0.0, 0.0, 0.1761], ["C", 0.1667, 0.3333, 0.1761], ["C", 0.3333, 0.6667, 0.1761], ["C", 0.3333, 0.1667, 0.1761], ["C", 0.5, 0.5, 0.1761], ["C", 0.6667, 0.8333, 0.1761], ["C", 0.5, 1.0, 0.1761], ["C", 0.6667, 0.3333, 0.1761], ["C", 0.8333, 0.6667, 0.1761], ["C", 0.8333, 0.1667, 0.1761], ["Si", 1.0, 0.5, 0.2169], ["Si", 0.1667, 0.8333, 0.2169], ["Si", 0.0, 0.0, 0.2169], ["Si", 0.1667, 0.3333, 0.2169], ["Si", 0.3333, 0.6667, 0.2169], ["Si", 0.3333, 0.1667, 0.2169], ["Si", 0.5, 0.5, 0.2169], ["Si", 0.6667, 0.8333, 0.2169], ["Si", 0.5, 1.0, 0.2169], ["Si", 0.6667, 0.3333, 0.2169], ["Si", 0.8333, 0.6667, 0.2169], ["Si", 0.8333, 0.1667, 0.2169], ["C", 0.1667, 0.6667, 0.2305], ["C", 0.3333, 0.0, 0.2305], ["C", 0.1667, 0.1667, 0.2305], ["C", 0.3333, 0.5, 0.2305], ["C", 0.5, 0.8333, 0.2305], ["C", 0.5, 0.3333, 0.2305], ["C", 0.6667, 0.6667, 0.2305], ["C", 0.8333, 0.0, 0.2305], ["C", 0.6667, 0.1667, 0.2305], ["C", 0.8333, 0.5, 0.2305], ["C", 0.0, 0.8333, 0.2305], ["C", 0.0, 0.3333, 0.2305], ["H", 0.1667, 0.6667, 0.2535], ["H", 0.3333, 0.0, 0.2535], ["H", 0.1667, 0.1667, 0.2535], ["H", 0.3333, 0.5, 0.2535], ["H", 0.5, 0.8333, 0.2535], ["H", 0.5, 0.3333, 0.2535], ["H", 0.6667, 0.6667, 0.2535], ["H", 0.8333, 0.0, 0.2535], ["H", 0.6667, 0.1667, 0.2535], ["H", 0.8333, 0.5, 0.2535], ["H", 0.0, 0.8333, 0.2535], ["H", 0.0, 0.3333, 0.2535], ["O", 0.277, 0.3182, 0.8116], ["O", 0.8984, 0.0368, 0.9069], ["La", 0.1878, 0.0619, 0.796], ["O", 0.0718, 0.808, 0.7893], ["La", 0.4296, 0.1505, 0.9288], ["O", 0.2396, 0.7023, 0.8439], ["O", 0.8398, 0.6702, 0.9651], ["O", 0.7264, 0.8151, 0.8434], ["O", 0.4956, 0.9927, 0.6283], ["O", 0.3433, 0.9923, 0.8197], ["O", 0.4884, 0.9983, 0.9623], ["O", 0.693, 0.042, 0.729], ["O", 0.452, 0.5074, 0.726], ["O", 0.0461, 0.3014, 0.8457], ["La", 0.0326, 0.4901, 0.8707], ["O", 0.0081, 0.519, 0.6257], ["O", 0.4894, 0.8136, 0.9062], ["O", 0.7957, 0.2894, 0.7913], ["La", 0.2694, 0.7882, 0.6599], ["O", 0.813, 0.6603, 0.6232], ["Be", 0.2928, 0.3746, 0.7248], ["O", 0.3378, 0.1841, 0.625], ["O", 0.6707, 0.8287, 0.9626], ["La", 0.0693, 0.5949, 0.729], ["O", 0.9826, 0.9902, 0.6245], ["La", 0.5154, 0.7892, 0.7312], ["La", 0.3928, 0.5533, 0.6611], ["O", 0.9284, 0.0009, 0.6838], ["O", 0.2453, 0.0003, 0.6743], ["O", 0.1023, 0.0406, 0.8444], ["La", 0.239, 0.7371, 0.9312], ["La", 0.7061, 0.5814, 0.7129], ["O", 0.5178, 0.3209, 0.8559], ["O", 0.3473, 0.6587, 0.9642], ["La", 0.0514, 0.3121, 0.795], ["O", 0.2798, 0.9644, 0.9004], ["Be", 0.3278, 0.3222, 0.9549], ["O", 0.334, 0.6692, 0.6254], ["O", 0.0033, 0.0176, 0.9657], ["O", 0.6468, 0.3256, 0.6947], ["La", 0.6787, 0.0015, 0.933], ["La", 0.6883, 0.583, 0.8598], ["O", 0.521, 0.5161, 0.6245], ["La", 0.8784, 0.0581, 0.8587], ["La", 0.926, 0.0805, 0.7302], ["O", 0.821, 0.5043, 0.7456], ["La", 0.8889, 0.5602, 0.7958], ["O", 0.649, 0.0397, 0.8488], ["O", 0.1963, 0.3363, 0.9676], ["O", 0.9519, 0.0591, 0.7828], ["O", 0.9123, 0.5984, 0.8452], ["La", 0.4531, 0.4384, 0.7792], ["O", 0.8296, 0.1674, 0.6287], ["Be", 0.6702, 0.6555, 0.6349], ["O", 0.8592, 0.3223, 0.904], ["La", 0.6749, 0.2469, 0.745], ["O", 0.6612, 0.8004, 0.6229], ["La", 0.1482, 0.1595, 0.656], ["La", 0.4855, 0.17, 0.6586], ["O", 0.4566, 0.5584, 0.8691], ["O", 0.4831, 0.8022, 0.6798], ["O", 0.3324, 0.3138, 0.9194], ["O", 0.0092, 0.497, 0.9623], ["O", 0.194, 0.5078, 0.9061], ["O", 0.3244, 0.179, 0.9671], ["O", 0.0984, 0.5391, 0.7788], ["La", 0.7121, 0.9572, 0.6586], ["O", 0.1456, 0.8291, 0.6244], ["O", 0.9639, 0.3246, 0.7095], ["O", 0.2025, 0.2969, 0.7514], ["O", 0.1763, 0.5519, 0.6851], ["O", 0.297, 0.7794, 0.7409], ["La", 0.9505, 0.8553, 0.9321], ["O", 0.4778, 0.4678, 0.9659], ["La", 0.5777, 0.1853, 0.8256], ["La", 0.7455, 0.8223, 0.7922], ["O", 0.1549, 0.8433, 0.9636], ["O", 0.5006, 0.7455, 0.7839], ["O", 0.7142, 0.6298, 0.909], ["O", 0.7503, 0.799, 0.7397], ["La", 0.2859, 0.7729, 0.7926], ["O", 0.6712, 0.331, 0.6269], ["O", 0.6442, 0.3141, 0.9635], ["O", 0.9426, 0.6285, 0.6888], ["O", 0.4895, 0.2404, 0.7753], ["La", 0.4839, 0.7868, 0.8576], ["O", 0.6799, 0.6797, 0.6691], ["O", 0.0249, 0.6802, 0.9038], ["O", 0.8367, 0.1719, 0.965], ["Be", 0.1142, 0.3958, 0.6959], ["La", 0.8174, 0.4849, 0.9332], ["La", 0.2943, 0.3149, 0.8637], ["O", 0.1868, 0.3504, 0.6271], ["La", 0.1446, 0.8544, 0.86], ["O", 0.2206, 0.3359, 0.694], ["La", 0.9623, 0.8104, 0.6591], ["La", 0.0372, 0.292, 0.932], ["O", 0.6784, 0.5805, 0.8019], ["La", 0.8704, 0.4003, 0.6615], ["La", 0.4809, 0.5955, 0.9254]]}, "definitions": "The barrier for holes is the channel's valence edge less the insulator's, and that for electrons is the insulator's conduction edge less the channel's. By our own rule, the glass's valence edge passes over one filled level for every 20 anions, which in oxides usually puts it 0.2 to 0.7 eV under the highest, and with nitrogen can put it further. Its conduction edge passes over up to as many empty levels that are spread over fewer than ten atoms.", "run_times": ["r²SCAN and HSE06 on the channel's crystal (8 atoms): 8 s on 16 vCPUs (Intel Xeon).", "melt, quench and vibrations of the glass with PET-MAD, 6 runs (93 atoms): 639 to 1,946 s each on 4 vCPUs (AMD EPYC, Intel Xeon).", "r²SCAN relaxation of the glass in the DFT code, 6 runs (93 atoms): 213 to 962 s each on 16 vCPUs (AMD EPYC).", "levels of the glass in the DFT code, once with HSE06 and twice with dielectric-dependent PBE0, 6 runs (93 atoms): 287 to 859 s each on 16 vCPUs (AMD EPYC, Intel Xeon).", "melt and quench of the insulator on the channel with PET-MAD, 10 runs (268 atoms): 669 to 3,653 s each on 16 vCPUs (AMD EPYC, Intel Xeon).", "r²SCAN relaxation of the stack in the DFT code, 10 runs (364 atoms): 246 to 548 s each on 16 vCPUs (AMD EPYC, Intel Xeon)."]}